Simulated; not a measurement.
{"formula": "BaYCuSeS2", "space_group": "Cmcm", "property": "spin–orbit splittings at the band edges", "method": {"name": "r²SCAN with spin–orbit coupling", "program": "dft", "known_error": "In our tests on 11 semiconductors with no atom heavier than tellurium, r²SCAN's split-off energies were typically 5% under the measured ones (in Carrier and Wei, arXiv:cond-mat/0403409), while its gaps are usually too narrow, and its spin splittings have had only one test against measurement (Sakano et al., arXiv:1205.3005)."}, "notes": ["The bands, and so the gap, were made self-consistent with spin–orbit coupling, with no atom moved.", "The crystal has an inversion, which with time reversal keeps every level twofold, so no band's spins are split.", "Coordinates of k are in the reciprocal axes of the conventional cell.", "The remaining notes are on the crystal's structure and ground state.", "r²SCAN puts Cu's and Ag's filled d levels too high, so such a compound's gap is typically 0.6 to 1.1 eV too narrow, and can close."], "structure": {"cell": {"a": 4.056, "b": 13.781, "c": 10.526}, "sites": [["Ba", "4c", 0, 0.2439, 0.25], ["Y", "4a", 0, 0, 0], ["Cu", "4c", 0, 0.532, 0.25], ["Se", "4c", 0, 0.9259, 0.25], ["S", "8f", 0, 0.3732, 0.5679]], "relaxed_in": "r²SCAN", "starting_structure": "a calculated one from the Open Quantum Materials Database"}, "values": {"r²SCAN_gap_without_the_coupling_eV": 1.35, "r²SCAN_gap_with_the_coupling_eV": 1.34, "valence_top_at": "Γ", "conduction_bottom_at": "zone-boundary point k = (0, 1, 0)", "valence_spin_splitting_meV": 0, "valence_spin_splitting_coefficient_α_eV_Å": 0, "conduction_spin_splitting_meV": 0, "conduction_spin_splitting_coefficient_α_eV_Å": 0}, "ground_state": {"method": "r²SCAN", "program": "dft", "energy_above_hull_meV_per_atom": 21, "magnetic_order": "none"}, "notes_on_the_results": {"notes": ["Without the coupling, the valence edge at Γ has three levels within 265 meV. With it, the second pair of levels there lies 102 meV lower than the first, and the third 283 meV lower. The closest fit to one threefold level has a split-off energy of 80 meV. That doesn't count as a value, since unrelated levels can fit an energy so far under their spread by chance.", "Without the coupling, the conduction edge isn't a threefold level that lies clear of the other bands, so it gets no split-off energy."]}, "run_times": {"this_property": ["r²SCAN+SOC single point with band energies (12 atoms, 48 k-points, with a search for the band edges over many further k-points): 22 s on 16 vCPUs (AMD EPYC)."]}}